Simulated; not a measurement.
{"material": "amorphous W₅₃B₃₇N₅Ta₅", "nominal_atomic_percent": {"B": 37.0, "N": 5.0, "Ta": 5.0, "W": 53.0}, "how_its_cells_were_made": "The learned potential PET-MAD-S 1.6 cooled 6 melts of about 100 atoms (starting temperature 4400 to 4500 K) at 120 K/ps, with its pressure corrected to DFT's, to 45% of their starting temperature, and then to 300 K in a few ps. VASP, in r²SCAN at one k-point, without spin, then relaxed each glass's atoms and volume at 0 K. Springs keep nitrogen atoms from pairing while a cell is hot, so a real melt might lose that nitrogen as gas. So fast a quench leaves more disorder than a real glass has, and the composition may really crystallise or unmix.", "cell": "Number 4 of 6. One cell's values scatter about the glass's.", "atoms_in_the_cell": {"B": 38, "N": 5, "Ta": 5, "W": 54}, "structure": {"method": "A learned potential's quench, relaxed in r²SCAN by VASP.", "cubic_cell_side_angstrom": 10.717, "positions_angstrom": {"B": [[5.64, 4.73, 2.82], [4.8, 2.04, 10.08], [2.03, 3.58, 8.62], [8.39, 6.18, 7.94], [2.48, 5.2, 5.66], [0.6, 0.94, 6.19], [9.21, 2.16, 2.68], [5.39, 4.63, 6.31], [9.99, 9.43, 9.83], [9.25, 9.23, 6.35], [2.53, 9.27, 4.36], [4.39, 1.54, 8.45], [10.14, 5.19, 2.51], [9.58, 0.23, 5.77], [0.29, 1.67, 10.69], [8.88, 4.06, 10.54], [1.01, 1.02, 1.47], [10.12, 5.78, 8.61], [10.55, 1.12, 9.16], [8.17, 3.15, 5.96], [10.5, 8.19, 3.62], [3.84, 4.13, 3.08], [8.39, 3.08, 9.06], [0.29, 8.42, 0.53], [1.22, 8.16, 6.86], [7.55, 1.57, 2.42], [6.17, 9.0, 5.98], [2.7, 0.47, 1.14], [0.46, 5.24, 5.54], [3.71, 9.91, 1.47], [3.74, 2.0, 6.88], [5.87, 8.14, 4.42], [2.44, 4.06, 1.62], [6.07, 5.25, 1.17], [2.84, 6.88, 9.1], [4.13, 8.06, 9.5], [6.72, 6.63, 8.33], [9.44, 7.9, 10.42]], "N": [[7.32, 10.02, 8.82], [5.03, 9.92, 2.28], [7.24, 7.98, 1.3], [4.08, 1.38, 4.06], [7.58, 0.3, 1.55]], "Ta": [[8.76, 1.68, 0.31], [5.62, 10.52, 4.32], [7.61, 6.4, 10.53], [0.22, 3.36, 1.45], [6.04, 2.21, 6.41]], "W": [[3.86, 6.01, 1.85], [10.7, 10.04, 7.76], [1.21, 10.36, 10.29], [9.21, 6.27, 4.19], [8.16, 8.89, 4.54], [9.21, 7.95, 1.9], [4.16, 3.7, 8.49], [9.27, 1.86, 7.4], [10.22, 5.8, 0.17], [5.59, 2.47, 3.27], [3.95, 10.51, 9.91], [1.38, 3.14, 6.31], [5.35, 8.48, 0.63], [5.83, 8.61, 8.38], [2.61, 8.0, 0.32], [6.68, 3.57, 10.38], [7.74, 9.65, 0.06], [4.52, 3.56, 0.99], [8.12, 4.18, 2.05], [4.46, 5.94, 4.54], [3.96, 8.3, 3.05], [0.6, 7.64, 9.11], [2.01, 1.23, 8.08], [7.56, 10.44, 6.83], [5.69, 0.81, 1.07], [1.6, 4.45, 3.7], [3.87, 3.42, 5.21], [4.94, 6.01, 9.96], [10.7, 3.48, 9.21], [10.04, 7.2, 6.54], [6.92, 4.42, 7.87], [2.76, 8.98, 8.09], [0.49, 9.58, 5.13], [4.02, 8.39, 5.8], [7.0, 4.43, 4.67], [1.55, 5.59, 7.63], [2.76, 0.56, 5.31], [9.77, 3.67, 4.3], [6.79, 6.8, 6.05], [1.38, 9.59, 2.42], [4.66, 10.63, 7.07], [6.66, 1.3, 8.97], [2.17, 5.14, 10.37], [1.04, 6.74, 2.2], [0.35, 1.43, 3.92], [9.5, 4.57, 6.9], [2.69, 2.05, 2.73], [8.0, 1.44, 4.61], [4.28, 6.22, 7.37], [9.24, 10.45, 2.7], [6.75, 6.77, 2.88], [2.46, 2.31, 10.56], [8.57, 8.38, 8.42], [1.63, 7.14, 4.71]]}}, "density": {"method": "The volume that VASP's r²SCAN gave after the learned potential's quench.", "known_error": "Against 31 measured amorphous metals it was 3% high on average, and its root-mean-square error in a change was 9%.", "g_per_cm3": 15.3}, "resistivity": {"method": "Calculated by the Kubo–Greenwood formula, in r²SCAN without spin, by our plane-wave PAW DFT code, at 500 eV on a shifted 3×3×3 mesh. The formula's delta function is broadened to a half-width of 0.1 eV at 1/e of its height. The conductivity is averaged over the axes. The structure is VASP's relaxed one, with no thermal motion, so the temperature enters only by the Fermi function. Spin–orbit coupling, localisation beyond the cell, and a real sample's impurities, voids and surfaces are left out.", "known_error": "It narrowly missed our bar on 93 measured amorphous metals with under 40% of Mn, Fe and Co. It was about 10% low on average, and the root-mean-square error of the logarithm was 26% (32% among films), against 53% for one constant. By a split made afterwards, the 71 that are based on transition metals give 21% against 28%, with 83% of clearly different pairs in the right order, where our bar is 85%. All ten that measure over 300 µΩ cm came out at 0.4 to 0.7 of that. Only one of the 93 held nitrogen, and none was a boride or phosphide of an early transition metal.", "cautions": ["Some of these results are doubtful; see the notes after them."], "at_300_k_microohm_cm": 186.0, "at_other_broadenings_microohm_cm": {"0.05 eV": 211.0, "0.2 eV": 173.0, "0.4 eV": 158.0}, "notes_on_the_results": {"cautions": ["In this cell, the program found no broadening at which the conductivity is level at 300 K.", "Among the checked alloys that were calculated at 100 to 200 µΩ cm, one constant did as well as this method (22%), so a small difference from another such alloy may not be real."]}}, "density_of_states": {"method": "Our sums over the same levels, in r²SCAN without spin, by our plane-wave PAW DFT code, each broadened by exp(−x²/s²) with s = 0.15 eV, and counting both spins.", "known_error": "It wasn't checked against measurements. A measured Sommerfeld coefficient is larger than the bare one, by the electrons' coupling to vibrations and spins.", "at_the_fermi_level_per_ev_and_atom": 0.39}, "run_times": ["r²SCAN ground state and Kubo–Greenwood sums in our DFT code (102 atoms): 138 s on 16 vCPUs (AMD EPYC)."]}